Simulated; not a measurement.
{"material": "amorphous SiO₂/largely crystalline HfO₂ with an oxide layer of 75% Ta and 25% B", "family": "dipole layers between amorphous silica and largely crystalline hafnia", "design": {"dopant": "Ta", "codopant": "B", "share": 25}, "added_cations_1e14_per_cm2": {"B": 1.81, "Ta": 5.44}, "method": "Learned potentials made this structure. NEP89 quenched the two films, and PET-MAD relaxed them, and then, with every mass set to 25 u, melted the middle of the stack at 5000 K, held it at 3200 K for 4.5 ps, cooled it to 1400 K in 9 ps and then to 100 K, and relaxed it. r²SCAN at 500 eV (PAW, Γ point, dipole correction) then relaxed it for up to 12 steps, towards 0.12 eV/Å. Atoms tagged 0 stayed where the potentials put them, and those tagged 2 moved as one body. The undoped stacks' and crystalline oxides' values were calculated beforehand in the DFT code, with the same PAW files. A threshold shift is the vacuum step of a blank, which is the same stack with a layer of HfO₂, less this stack's.", "check_against_measurements": "This method missed its check: for six elements, differences between mean shifts were 0.32 V off, where 0.25 was allowed and predicting no change gives 0.44. That supports a large change's direction, and not its size. The other quantities are unchecked.", "limits": "There is no silicon channel, gate metal or fixed charge, and the layer was put at the interface by hand. The potentials have no explicit long-range electrostatics. PET-MAD's energies favour large dipoles more than r²SCAN's do, so it probably exaggerates differences between layers. The slab's free faces can set its gap. The melt's height is fixed by an assumed volume for each oxide, which the added thickness mostly repeats.", "note": "This is one small glass. Its step scatters from glass to glass by 0.6 to 1.2 V, depending on the layer, so only the mean of many is a prediction. A state's shares are as the DFT code divides it among the atoms, and another division would give other shares.", "zero_of_the_shifts": "The blank only adds HfO₂ to HfO₂, which should shift nothing, yet its vacuum step lies 0.26 ± 0.05 V from that of the stack with no layer, for an unknown cause. So the zero of these shifts is unsure by about that much, and those from the blank were mostly more negative than the measured ones. This layer's mean shift is negative from the blank and positive from the stack with no layer, so the calculation doesn't show which way it moves a threshold.", "threshold_shift_of_all_cells_V": {"mean": -0.189, "standard_error": 0.071, "cells": 127, "mean_from_the_stack_with_no_layer": 0.075}, "r2SCAN": {"vacuum_step_hafnia_less_silica_eV": -1.246, "slab_gap_eV": 3.918, "highest_filled_state_shares": {"O": 0.93, "Si": 0.01, "Hf": 0.01, "Ta": 0.05, "B": 0.01}, "lowest_empty_state_shares": {"O": 0.33, "Si": 0.01, "Hf": 0.02, "Ta": 0.64, "B": 0.01}, "threshold_shift_V": -0.584, "largest_force_left_eV_per_angstrom": 0.062, "dopants": {"B": {"effective_coordination_number": 2.96, "oxygen_bond_angstrom": 1.371, "share_of_its_oxygens_on_Si": 0.17, "share_of_its_oxygens_on_Hf": 0.33}, "Ta": {"effective_coordination_number": 4.82, "oxygen_bond_angstrom": 1.937, "share_of_its_oxygens_on_Si": 0.36, "share_of_its_oxygens_on_Hf": 0.36}}, "Si_O_Si_bridges": 43, "oxygens_on_one_Si": 10, "O_O_bonds": 0}, "structure_from_the_learned_potentials": {"cell_angstrom": [10.5, 10.5, 29.0], "elements": "O O Si O O Si O O O O Si Si O Si O O Si Si Si O Si O O O Si Si O O O O Si Si O O O O Si O O O O O Si O Si Si O Si O O O O Si O O O O O O O O Si O Si Si Si O O Si O O O O O Hf O O O O O O Hf Hf Hf Hf O Hf Hf O O O O O O O Hf O Hf O O O O O O Hf O Hf Hf O O Hf O Hf O O O O O Hf Hf Hf O O Hf O O O Hf O O O Hf Hf O O Hf O O O O Hf Hf O O Ta O O Ta O B O O O O B O O O O Ta O O Ta O Ta Ta O O O O", "tags": "10011100110111100111001010010100011010000001010000110001011001111111010121122121211112211111222221211221122211222122111111112222111221221211222211111111111111111111111111", "positions_angstrom": [[1.506, 5.603, 11.366], [4.109, 6.675, 7.14], [1.584, 4.051, 7.663], [6.01, 8.276, 11.725], [6.599, 5.869, 11.068], [1.425, 4.063, 10.863], [2.352, 7.379, 5.387], [8.678, 5.124, 7.28], [3.891, 1.704, 9.996], [8.738, 3.448, 9.364], [1.629, 8.667, 6.107], [6.665, 6.913, 12.313], [3.841, 9.727, 12.277], [1.516, 8.93, 9.266], [9.241, 9.5, 11.88], [1.655, 8.47, 7.734], [7.398, 9.168, 8.196], [5.222, 9.547, 15.407], [9.309, 9.992, 10.361], [5.062, 2.372, 12.378], [3.836, 0.393, 5.965], [2.869, 3.189, 7.195], [10.423, 7.197, 14.724], [0.127, 3.354, 7.499], [2.745, 6.638, 11.148], [7.943, 5.652, 5.916], [7.91, 9.407, 5.096], [2.175, 7.875, 10.289], [6.96, 10.434, 7.276], [2.297, 10.326, 9.405], [5.672, 6.67, 7.56], [6.789, 10.482, 5.655], [5.194, 10.15, 5.415], [10.473, 9.175, 9.611], [5.854, 6.393, 13.588], [5.534, 3.272, 6.321], [5.268, 9.667, 11.444], [0.074, 8.82, 5.619], [6.182, 8.06, 8.255], [6.534, 6.389, 6.228], [7.602, 4.289, 5.044], [2.514, 9.981, 5.713], [3.943, 3.288, 5.966], [4.882, 9.87, 9.865], [9.007, 8.393, 5.822], [6.636, 1.783, 12.416], [3.984, 0.674, 7.57], [2.973, 6.073, 6.134], [8.116, 2.613, 6.947], [3.692, 1.853, 5.211], [0.013, 3.348, 11.252], [1.716, 4.149, 9.279], [9.042, 3.619, 7.795], [3.614, 4.779, 5.312], [7.008, 1.477, 5.011], [4.027, 6.104, 10.314], [8.846, 6.849, 5.269], [2.703, 3.342, 11.593], [7.858, 2.503, 11.626], [8.65, 8.45, 7.42], [5.913, 5.393, 8.528], [3.791, 0.362, 9.151], [6.377, 0.28, 11.89], [9.177, 2.592, 10.663], [4.145, 2.816, 11.095], [5.441, 5.341, 10.081], [8.252, 7.091, 12.709], [5.147, 3.807, 10.346], [7.038, 2.917, 5.781], [7.893, 9.641, 9.64], [1.665, 5.462, 6.885], [0.768, 2.796, 16.591], [0.467, 6.05, 23.983], [9.36, 0.957, 18.456], [2.611, 4.321, 19.879], [8.107, 7.792, 21.974], [5.387, 0.796, 22.169], [4.051, 5.761, 20.214], [8.152, 2.54, 23.928], [4.316, 9.649, 16.784], [0.462, 2.551, 23.988], [5.248, 9.465, 18.745], [2.394, 7.939, 19.86], [10.477, 6.138, 18.641], [5.238, 6.158, 18.543], [0.46, 9.553, 23.989], [6.859, 4.291, 23.556], [7.821, 7.788, 19.872], [9.232, 9.52, 20.204], [3.714, 1.038, 18.251], [1.359, 0.174, 17.433], [3.879, 7.781, 18.609], [8.107, 4.289, 21.97], [8.151, 9.537, 23.934], [5.386, 4.296, 22.166], [1.609, 7.802, 23.56], [0.137, 0.798, 22.172], [2.569, 0.828, 19.925], [2.857, 7.808, 21.973], [3.97, 2.616, 20.294], [9.223, 2.653, 20.334], [8.107, 0.788, 21.976], [5.386, 7.799, 22.168], [6.737, 2.541, 20.069], [5.308, 2.534, 18.595], [0.134, 7.801, 22.173], [4.271, 2.547, 22.455], [6.858, 7.792, 23.559], [6.721, 9.513, 20.198], [1.462, 6.12, 20.121], [1.607, 0.801, 23.563], [8.156, 6.036, 23.929], [9.522, 2.546, 22.457], [6.212, 4.358, 18.434], [5.71, 2.544, 23.983], [2.903, 9.553, 23.933], [3.569, 4.062, 17.978], [6.379, 7.84, 18.312], [7.777, 4.342, 19.867], [10.24, 9.474, 18.349], [10.317, 2.728, 18.507], [1.39, 2.432, 19.788], [4.798, 0.49, 14.792], [7.852, 0.789, 19.862], [2.858, 4.299, 21.97], [2.908, 6.051, 23.924], [2.905, 2.554, 23.932], [9.524, 6.045, 22.457], [1.183, 4.448, 18.384], [9.116, 7.642, 18.353], [9.265, 6.023, 20.338], [9.52, 9.548, 22.46], [6.856, 0.791, 23.56], [2.301, 7.279, 14.98], [5.714, 6.045, 23.98], [4.275, 6.048, 22.451], [6.707, 6.104, 20.097], [0.136, 4.296, 22.172], [1.371, 9.742, 19.918], [3.956, 9.67, 20.322], [1.612, 4.299, 23.558], [4.27, 9.548, 22.458], [5.709, 9.544, 23.986], [2.857, 0.805, 21.976], [9.584, 8.292, 13.332], [1.068, 7.864, 18.288], [8.969, 9.597, 16.77], [2.112, 4.087, 16.574], [6.886, 1.996, 13.996], [1.061, 6.759, 15.366], [2.291, 10.093, 14.873], [5.025, 4.253, 14.51], [4.534, 8.349, 14.556], [3.27, 7.028, 12.643], [8.137, 9.473, 15.766], [0.95, 5.833, 16.403], [3.227, 2.325, 15.812], [0.993, 8.68, 12.874], [4.814, 6.22, 16.43], [4.278, 6.095, 14.714], [8.659, 9.389, 14.469], [6.754, 9.395, 15.828], [2.724, 8.778, 13.541], [5.863, 2.515, 16.593], [5.249, 2.464, 14.927], [2.856, 0.528, 16.436], [9.13, 4.377, 18.316], [6.31, 0.712, 18.447], [2.759, 4.82, 14.974], [9.596, 1.083, 10.264]]}, "structure_after_r2SCAN": {"cell_angstrom": [10.5, 10.5, 29.0], "elements": "O O Si O O Si O O O O Si Si O Si O O Si Si Si O Si O O O Si Si O O O O Si Si O O O O Si O O O O O Si O Si Si O Si O O O O Si O O O O O O O O Si O Si Si Si O O Si O O O O O Hf O O O O O O Hf Hf Hf Hf O Hf Hf O O O O O O O Hf O Hf O O O O O O Hf O Hf Hf O O Hf O Hf O O O O O Hf Hf Hf O O Hf O O O Hf O O O Hf Hf O O Hf O O O O Hf Hf O O Ta O O Ta O B O O O O B O O O O Ta O O Ta O Ta Ta O O O O", "tags": "10011100110111100111001010010100011010000001010000110001011001111111010121122121211112211111222221211221122211222122111111112222111221221211222211111111111111111111111111", "positions_angstrom": [[1.595, 5.631, 11.418], [4.109, 6.675, 7.14], [1.584, 4.051, 7.663], [6.066, 8.385, 11.678], [6.604, 5.946, 11.093], [1.434, 4.115, 10.866], [2.352, 7.379, 5.387], [8.678, 5.124, 7.28], [3.927, 1.775, 9.95], [8.714, 3.516, 9.359], [1.629, 8.667, 6.107], [6.708, 7.037, 12.301], [3.891, 9.89, 12.22], [1.52, 8.975, 9.254], [9.26, 9.644, 11.838], [1.655, 8.47, 7.734], [7.398, 9.168, 8.196], [5.239, 9.845, 15.36], [9.316, 10.096, 10.31], [5.05, 2.429, 12.364], [3.836, 0.393, 5.965], [2.869, 3.189, 7.195], [10.463, 7.396, 14.672], [0.127, 3.354, 7.499], [2.773, 6.732, 11.173], [7.943, 5.652, 5.916], [7.91, 9.407, 5.096], [2.1, 7.901, 10.296], [6.96, 10.434, 7.276], [2.356, 10.334, 9.422], [5.672, 6.67, 7.56], [6.789, 10.482, 5.655], [5.194, 10.15, 5.415], [10.482, 9.298, 9.551], [5.916, 6.626, 13.626], [5.534, 3.272, 6.321], [5.337, 9.786, 11.439], [0.074, 8.82, 5.619], [6.182, 8.06, 8.255], [6.534, 6.389, 6.228], [7.602, 4.289, 5.044], [2.514, 9.981, 5.713], [3.943, 3.288, 5.966], [4.98, 9.972, 9.851], [9.007, 8.393, 5.822], [6.641, 1.905, 12.45], [3.984, 0.674, 7.57], [2.973, 6.073, 6.134], [8.116, 2.613, 6.947], [3.692, 1.853, 5.211], [-0.003, 3.445, 11.249], [1.714, 4.205, 9.278], [9.042, 3.619, 7.795], [3.614, 4.779, 5.312], [7.008, 1.477, 5.011], [4.061, 6.245, 10.316], [8.846, 6.849, 5.269], [2.664, 3.309, 11.581], [7.864, 2.603, 11.639], [8.65, 8.45, 7.42], [5.913, 5.393, 8.528], [3.834, 0.403, 9.154], [6.439, 0.38, 11.954], [9.166, 2.684, 10.664], [4.131, 2.86, 11.086], [5.448, 5.424, 10.095], [8.302, 7.221, 12.668], [5.097, 3.911, 10.389], [7.038, 2.917, 5.781], [7.904, 9.687, 9.62], [1.665, 5.462, 6.885], [0.706, 3.193, 16.591], [0.414, 6.509, 23.968], [9.352, 1.383, 18.446], [2.577, 4.744, 19.869], [8.055, 8.25, 21.96], [5.334, 1.255, 22.155], [4.018, 6.177, 20.172], [8.099, 2.999, 23.914], [4.343, 9.958, 16.744], [0.409, 3.009, 23.973], [5.216, 9.936, 18.741], [2.354, 8.39, 19.843], [10.454, 6.574, 18.642], [5.226, 6.626, 18.535], [0.407, 10.012, 23.975], [6.807, 4.75, 23.541], [7.795, 8.251, 19.847], [9.192, 9.961, 20.176], [3.72, 1.361, 18.225], [1.352, 0.513, 17.317], [3.857, 8.223, 18.615], [8.055, 4.748, 21.956], [8.099, 9.995, 23.92], [5.334, 4.755, 22.151], [1.557, 8.26, 23.546], [0.084, 1.257, 22.157], [2.553, 1.262, 19.911], [2.804, 8.266, 21.959], [3.936, 3.041, 20.274], [9.177, 3.105, 20.314], [8.055, 1.247, 21.961], [5.334, 8.258, 22.153], [6.696, 2.984, 20.054], [5.278, 2.967, 18.574], [0.082, 8.26, 22.159], [4.219, 3.006, 22.44], [6.805, 8.25, 23.544], [6.675, 9.972, 20.189], [1.433, 6.566, 20.11], [1.555, 1.26, 23.549], [8.104, 6.494, 23.914], [9.47, 3.004, 22.443], [6.163, 4.799, 18.431], [5.658, 3.003, 23.968], [2.85, 10.011, 23.919], [3.508, 4.369, 17.965], [6.354, 8.308, 18.284], [7.728, 4.793, 19.851], [10.212, 9.906, 18.296], [10.269, 3.172, 18.502], [1.356, 2.84, 19.758], [4.778, 0.795, 14.774], [7.829, 1.237, 19.843], [2.805, 4.758, 21.955], [2.855, 6.51, 23.91], [2.852, 3.013, 23.917], [9.472, 6.504, 22.442], [1.138, 4.861, 18.401], [9.089, 8.087, 18.319], [9.222, 6.489, 20.321], [9.468, 10.007, 22.446], [6.804, 1.25, 23.546], [2.34, 7.58, 14.965], [5.661, 6.504, 23.965], [4.222, 6.507, 22.437], [6.668, 6.568, 20.078], [0.084, 4.755, 22.157], [1.333, 10.202, 19.866], [3.914, 10.112, 20.322], [1.56, 4.757, 23.544], [4.218, 10.007, 22.444], [5.657, 10.003, 23.972], [2.805, 1.264, 21.962], [9.598, 8.458, 13.293], [1.045, 8.29, 18.267], [8.983, 10.044, 16.686], [2.07, 4.439, 16.578], [6.876, 2.229, 14.013], [1.106, 7.049, 15.341], [2.334, 10.361, 14.799], [4.936, 4.5, 14.312], [4.572, 8.629, 14.519], [3.293, 7.198, 12.65], [8.162, 9.805, 15.691], [0.995, 6.197, 16.43], [3.202, 2.625, 15.787], [1.015, 8.877, 12.831], [4.799, 6.5, 16.4], [4.279, 6.363, 14.675], [8.694, 9.574, 14.42], [6.78, 9.738, 15.75], [2.738, 9.019, 13.509], [5.817, 2.959, 16.558], [5.224, 2.767, 14.897], [2.882, 0.824, 16.372], [9.086, 4.824, 18.31], [6.316, 1.16, 18.412], [2.742, 5.12, 14.966], [9.579, 1.188, 10.219]]}, "run_times": ["melt and quench of 2 cells with the learned potential PET-MAD, 64 runs (170 atoms): 2,229 to 7,857 s each on 4 vCPUs (AMD EPYC, Intel Xeon).", "r²SCAN relaxation, 128 runs (170 atoms): 117 to 1,176 s each on 16 vCPUs (AMD EPYC, Intel Xeon).", "HSE06 single point, 4 runs (170 atoms): 427 to 1,407 s each on 16 vCPUs (AMD EPYC, Intel Xeon)."]}